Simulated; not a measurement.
{"formula": "Ba2AgIn4Ga3", "space_group": "P-4m2", "property": "Bader charges", "method": {"name": "r²SCAN, with Bader's analysis of the density", "program": "our DFT code", "known_error": "In our tests on over 100 crystals, our DFT code's and VASP's mean charges of an element differed by 0.01 e in the median, and by about 0.3 e at most, in perchlorates, where our DFT code's match a calculation with all the electrons."}, "notes": ["Sites are numbered by element in the order of the structure's list, and are given only where an element's atoms differ by 0.05 e or more.", "A Bader charge is not an oxidation state: in a salt it's usually smaller, and in an alloy it also counts how the atoms share the space.", "Our own script averages the atoms' charges, and gives any maximum of the density on a bond between two like atoms of a non-metal or metalloid to those atoms.", "Electrons between the atoms, as in an electride, count as an atom's unless the density has a maximum there."], "values": {"mean_charges_e": {"Ba": 1.24, "Ag": -0.54, "In": -0.15, "Ga": -0.45}, "charges_of_unlike_sites_e": {"Ga1": -0.3, "Ga2": -0.52}, "mean_basin_volumes_Å3": {"Ba": 28.3, "Ag": 25.3, "In": 27.0, "Ga": 24.6}}, "structure": {"cell": {"a": 4.776, "c": 11.559}, "sites": [["Ba", "2g", 0, 0.5, 0.2481], ["Ag", "1a", 0, 0, 0], ["In", "1c", 0.5, 0.5, 0.5], ["In", "1d", 0, 0, 0.5], ["In", "2g", 0, 0.5, 0.8736], ["Ga", "1b", 0.5, 0.5, 0], ["Ga", "2g", 0, 0.5, 0.6361]], "relaxed_in": "r²SCAN", "starting_structure": "a calculated one from the Alexandria database"}, "ground_state": {"method": "r²SCAN", "program": "our DFT code", "energy_above_hull_meV_per_atom": 28, "magnetic_order": "none"}, "run_times": {"this_property": ["Our DFT code, r²SCAN single point with Bader charges (10 atoms, 384 k-points): 49 s on 4 vCPUs (AMD EPYC)."]}}